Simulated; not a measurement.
{"formula": "Cs3GeSe3", "space_group": "C2/c", "property": "electric field gradients and quadrupole couplings", "method": {"name": "r²SCAN+rVV10", "program": "dft", "known_error": "In our tests on 74 crystals, 83 quadrupole couplings of various elements lay typically 10% from the measured ones, and within 25% four times in five, though small ones can be far off."}, "notes": ["The gradients are for atoms at rest. Vzz is the tensor's principal value of largest size. A coupling is the size of eQVzz/h, for the isotope's tabulated quadrupole moment Q (Stone, IAEA, INDC(NDS)-0833, 2021). A site's number counts its element's sites in the structure's order.", "The remaining notes are on the crystal's structure and ground state.", "The gap in r²SCAN+rVV10 is typically 20 to 30% too narrow, by our tests."], "caution": "Some of these results are doubtful; see the notes after them.", "structure": {"cell": {"a": 16.25, "b": 13.386, "c": 9.551, "beta": 96.98}, "sites": [["Cs", "4e", 0, 0.0785, 0.25], ["Cs", "4e", 0, 0.4013, 0.25], ["Cs", "8f", 0.0951, 0.3096, 0.6254], ["Cs", "8f", 0.2144, 0.0306, 0.678], ["Ge", "8f", 0.1785, 0.2581, 0.0412], ["Se", "8f", 0.0866, 0.1392, 0.9255], ["Se", "8f", 0.1256, 0.421, 0.9801], ["Se", "8f", 0.1849, 0.2325, 0.2897]], "relaxed_in": "r²SCAN+rVV10", "starting_structure": "a measured one from the Crystallography Open Database"}, "values": {"sites": {"Cs1": {"Vzz_1e21_V_per_m2": -3.77, "asymmetry": 0.15, "Vzz_axis": "at 79° to its shortest bond (to Se)", "isotope": "133Cs", "quadrupole_coupling_size_MHz": 0.313, "highest_NQR_line_MHz": 0.067}, "Cs2": {"Vzz_1e21_V_per_m2": -13.8, "asymmetry": 0.02, "Vzz_axis": "at 16° to its shortest bond (to Se)", "isotope": "133Cs", "quadrupole_coupling_size_MHz": 1.15, "highest_NQR_line_MHz": 0.246}, "Cs3": {"Vzz_1e21_V_per_m2": -5.68, "asymmetry": 0.71, "Vzz_axis": "at 25° to its shortest bond (to Se)", "isotope": "133Cs", "quadrupole_coupling_size_MHz": 0.471, "highest_NQR_line_MHz": 0.096}, "Cs4": {"Vzz_1e21_V_per_m2": 9.12, "asymmetry": 0.99, "isotope": "133Cs", "quadrupole_coupling_size_MHz": 0.756, "highest_NQR_line_MHz": 0.145}, "Ge": {"Vzz_1e21_V_per_m2": -3.01, "asymmetry": 0.47, "isotope": "73Ge", "quadrupole_coupling_size_MHz": 14.3, "highest_NQR_line_MHz": 2.34}, "Se1": {"Vzz_1e21_V_per_m2": 33.8, "asymmetry": 0.08}, "Se2": {"Vzz_1e21_V_per_m2": 33.9, "asymmetry": 0.12}, "Se3": {"Vzz_1e21_V_per_m2": 35.5, "asymmetry": 0.11}}}, "ground_state": {"method": "r²SCAN+rVV10", "program": "dft", "energy_above_hull_meV_per_atom": 0, "magnetic_order": "none"}, "notes_on_the_results": {"notes": ["Where the asymmetry is near 1, Vzz's sign and axis say little."]}, "run_times": {"this_property": ["r²SCAN+rVV10 single point with electric field gradients (28 atoms, 48 k-points): 31 s on 16 vCPUs (AMD EPYC)."]}}